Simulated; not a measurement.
{"formula": "SrRh2Ga2", "space_group": "Fddd", "property": "optical response and colour of a metal", "method": {"name": "r²SCAN", "program": "dft", "known_error": "In our tests on 21 metals, its reflectance near 633 nm missed the measured one by 4 percentage points in the median, but by 19 to 28 in copper, TiN and AuAl₂, and in an earlier test by 38 in VN."}, "notes": ["The spectrum is that of independent particles, without local fields or spin–orbit coupling. The free electrons' damping isn't calculated, but taken as 0.1 eV. The transitions between bands are smeared by 0.1 eV, and their lifetimes, which would smooth peaks and dips, are left out.", "A reflectance is a flat surface's at normal incidence, and the colour is that of its mirror reflection in daylight. They and ε are means over polarisations. The film is free-standing and has that mean ε, and the sunlight is AM1.5G. The sphere is far smaller than the wavelength, and a value for a range is a mean over photon energy."], "caution": "Some of these results are doubtful; see the notes after them.", "structure": {"origin_choice": 2, "cell": {"a": 5.787, "b": 10.506, "c": 13.391}, "sites": [["Sr", "8a", 0.125, 0.125, 0.125], ["Rh", "16g", 0.125, 0.125, 0.5082], ["Ga", "16f", 0.125, 0.4447, 0.125]], "relaxed_in": "r²SCAN", "starting_structure": "a calculated one from the Materials Project"}, "values": {"unscreened_plasma_energy_of_free_electrons_eV": null, "polarisation_of_plasmon_and_onset": "none, as they are those of the mean ε", "lowest_plasmon_eV": null, "interband_onset_eV": null, "reflectance_percent": {"450 nm": 50, "550 nm": 51, "633 nm": 54, "650 nm": 54}, "permittivity_at_633_nm": {"ε1": -2.2, "ε2": 17}, "interband_ε2": {"0.5 eV": 80, "0.75 eV": 46, "1 eV": 27, "1.25 eV": 24, "1.5 eV": 27, "2 eV": 16, "3 eV": 9.5, "5 eV": 4.1}, "plasmonic_quality_−ε1/ε2_at_633_nm": 0.13, "colour_CIELAB": {"L*": 77, "a*": 0, "b*": 2, "C*": 2}, "sunlight_absorbed_by_an_opaque_piece_percent": 46, "daylight_through_a_10_nm_film_percent": 29, "width_of_hyperbolic_range_eV": 0.0, "absorption_of_a_small_sphere_in_water_um2_per_um3": {"400 to 700 nm": 19, "700 to 1350 nm": 5.0}, "mean_interband_ε2_from_800_to_2500_nm": 38}, "ground_state": {"method": "r²SCAN", "program": "dft", "energy_above_hull_meV_per_atom": 0, "magnetic_order": "none"}, "notes_on_the_results": {"notes": ["In this method it is a semimetal, whose few free carriers depend on how the Fermi level is smeared. Their plasma energy comes out about 0.3 eV (0.2 along a, 0.3 along b and 0.4 along c), which is too rough to count as a value, and the plasmon gets none either.", "Up to 8 eV, the mean ε₂ of the transitions between bands has a local peak of 80 at 0.5 eV. It is already over 1 at 0.3 eV, the lowest energy that is looked at, so no onset is given.", "At 633 nm, by axis, ε is 2.5 + 15i along a, 1.0 + 17i along b and −10 + 19i along c. Depending on the polarisation, it reflects 46% along a, 50% along b and 65% along c, a contrast of 19 points.", "The absorption of a small sphere of it in water has no strong, clear peak between 0.5 and 5 eV, but rises to 66 μm² per μm³ by 5 eV. The sphere's plasmon needs ε₁ near −3.5 and a small ε₂.", "From 1.41 eV to 2.81 eV, ε₁ is negative for one polarisation and positive for another, and that is the widest of several such stretches. But to count as hyperbolic it has to be larger in size than ε₂ in both, and no such range is 0.05 eV wide. Within that stretch it comes nearest at 1.63 eV, where ε is 8.1 + 18i along a, 5.9 + 24i along b and −13 + 30i along c.", "The remaining notes are on the crystal's structure and ground state.", "The ground state's bands, in r²SCAN, touch or overlap only slightly, and that functional can close a real gap."]}, "run_times": {"this_property": ["r²SCAN single point with independent-particle optics (10 atoms, 160 k-points, 89 empty bands): 78 min on 4 vCPUs (AMD EPYC)."]}}